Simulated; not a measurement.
{"material": "amorphous In₀.₈Hf₀.₂O₁.₆ on GaN", "family": "amorphous insulators on GaN and silicon carbide", "design": {"channel": "GaN", "host": "In", "guest": "Hf", "share": 0.2, "nitrogen": 0}, "what": "one cell of amorphous In₀.₈Hf₀.₂O₁.₆", "formula": "Hf9In36O72", "method": "Quenched from the melt with the learned potential PET-MAD, which also gave the vibrations, and relaxed with its cell in r²SCAN (our DFT code). The gap with vibrations is from one snapshot, so its difference from the gap at rest is noisy. A gap is at Γ. It passes over one filled level for every 20 anions, and up to as many empty ones that are spread over fewer than ten atoms. The optical permittivity is from r²SCAN in VASP.", "check_against_measurements": {"summary": "Barriers for holes were compared with 18 photoemission values from three groups, mostly of simple oxides on GaN. A change of insulator within one group's values was 0.63 eV off, against 1.03 eV for predicting no change, but among the metal oxides alone it was hardly better than predicting no change. Barriers for electrons failed the same check (1.6 eV off, no better than no change), and oxynitrides, the interface's own dipole and the other properties are unchecked.", "properties": {"barrier for holes": {"bar": "missed, with an error in a change of 0.63 eV, where 0.5 was allowed and predicting no change gives 1.03", "least_change_taken_as_resolved": "0.65 eV"}}, "failed": {"barrier for electrons": "an error in a change of 1.63 eV, against a bar of 0.50 and 1.60 for predicting no change"}}, "known_limit": "Against 12 measured cases on GaN and SiC, ten of this method's conduction edges were within about 0.8 eV, as often high as low. MgO's was about 3 eV too low, and that of an oxide of Al and Ti 1.5 eV too high. So a change in the barrier for electrons between insulators was no better than predicting none.", "caveats": ["By our own rule, a cell is partly crystallised if its cations' strongest Bragg peak is over half a perfect crystal's. Glassy ones have 0.15 to 0.4 of it, and some lie between.", "The hybrid's gaps of these glasses can miss those of real films by about 2 eV either way. Silica's is 9.9 eV against a measured 8.9 (Afanas'ev and Stesmans, 2000), and MgO's barriers on GaN are 2.3 eV for holes and 0.1 for electrons, against a measured 1.2 and 2.8 (Supardan and colleagues, 2019)."], "quench_ps": 13.8, "partly_crystallised": false, "density_g_cm3": 7.088, "optical_permittivity_zz": 4.293, "gap_ev": {"r2scan": 1.616, "hse06": 2.586, "dielectric_dependent_pbe0": 3.158, "dielectric_dependent_pbe0_with_vibrations": 3.051}, "cations": {"Hf": {"anions_around": 6.111, "median_bond_angstrom": 2.117}, "In": {"anions_around": 5.278, "median_bond_angstrom": 2.149}}, "largest_force_left_ev_angstrom": 0.044, "structure_from_learned_potential": {"lattice_angstrom": [[11.74, 0.0, 0.0], [0.0, 11.74, 0.0], [0.0, 0.0, 11.74]], "sites_fractional": [["O", 0.2532, 0.5709, 0.3094], ["Hf", 0.4365, 0.8607, 0.2905], ["O", 0.3193, 0.7301, 0.0038], ["O", 0.9628, 0.2532, 0.8931], ["In", 0.6774, 0.3659, 0.7651], ["O", 0.2912, 0.3062, 0.9994], ["In", 0.0241, 0.6904, 0.5203], ["In", 0.2825, 0.0534, 0.0927], ["In", 0.2424, 0.2684, 0.5107], ["O", 0.2114, 0.3574, 0.7909], ["O", 0.7925, 0.8793, 0.2765], ["In", 0.5263, 0.0124, 0.0153], ["O", 0.5895, 0.8201, 0.3607], ["In", 0.6781, 0.4857, 0.0298], ["O", 0.0099, 0.8551, 0.5997], ["O", 0.4467, 0.1484, 0.1064], ["In", 0.552, 0.3803, 0.4742], ["In", 0.854, 0.5413, 0.2823], ["O", 0.4193, 0.6938, 0.2323], ["In", 0.9845, 0.2763, 0.4503], ["O", 0.5766, 0.8807, 0.8933], ["O", 0.8594, 0.183, 0.1202], ["O", 0.825, 0.7712, 0.8243], ["O", 0.3604, 0.986, 0.9467], ["O", 0.654, 0.7605, 0.6034], ["In", 0.9471, 0.2601, 0.7203], ["O", 0.4236, 0.4533, 0.8533], ["O", 0.3477, 0.3553, 0.2471], ["In", 0.4961, 0.7493, 0.9872], ["O", 0.9705, 0.9555, 0.1436], ["O", 0.8391, 0.5115, 0.955], ["In", 0.7947, 0.011, 0.1444], ["O", 0.7633, 0.2071, 0.7606], ["O", 0.6568, 0.3202, 0.9419], ["O", 0.0495, 0.8821, 0.3654], ["O", 0.689, 0.0642, 0.9911], ["O", 0.2935, 0.4346, 0.5784], ["In", 0.8214, 0.8206, 0.6423], ["In", 0.318, 0.5881, 0.4771], ["O", 0.0813, 0.2995, 0.1151], ["O", 0.32, 0.8516, 0.4238], ["In", 0.0342, 0.1429, 0.1881], ["In", 0.9613, 0.4374, 0.0607], ["In", 0.2602, 0.4846, 0.9313], ["O", 0.6162, 0.6522, 0.0663], ["Hf", 0.2478, 0.7588, 0.8478], ["Hf", 0.756, 0.9066, 0.8981], ["In", 0.2083, 0.8704, 0.5759], ["O", 0.4489, 0.0335, 0.3455], ["O", 0.8873, 0.0165, 0.9025], ["O", 0.4723, 0.5198, 0.3906], ["O", 0.2812, 0.534, 0.1042], ["Hf", 0.6892, 0.7518, 0.1952], ["O", 0.5975, 0.3139, 0.3151], ["O", 0.0943, 0.7393, 0.17], ["In", 0.1434, 0.4742, 0.6738], ["Hf", 0.956, 0.797, 0.2442], ["O", 0.4421, 0.187, 0.8428], ["O", 0.9516, 0.1319, 0.3479], ["O", 0.8745, 0.649, 0.6357], ["O", 0.6535, 0.5406, 0.8111], ["Hf", 0.4226, 0.5036, 0.2236], ["Hf", 0.3283, 0.0596, 0.7869], ["O", 0.1861, 0.1319, 0.8246], ["In", 0.7598, 0.2667, 0.2588], ["In", 0.4511, 0.0871, 0.5231], ["O", 0.289, 0.8874, 0.1892], ["O", 0.0161, 0.4984, 0.2164], ["O", 0.6737, 0.5014, 0.5317], ["O", 0.8449, 0.6848, 0.167], ["In", 0.3765, 0.3197, 0.7326], ["O", 0.6873, 0.619, 0.3102], ["In", 0.9821, 0.003, 0.4847], ["O", 0.1211, 0.0962, 0.0282], ["In", 0.2037, 0.9654, 0.3384], ["In", 0.5447, 0.8455, 0.7119], ["O", 0.5332, 0.3698, 0.6571], ["O", 0.0791, 0.3006, 0.6066], ["O", 0.4413, 0.723, 0.8099], ["O", 0.91, 0.1525, 0.5809], ["O", 0.2591, 0.8944, 0.7421], ["In", 0.6845, 0.9759, 0.3896], ["O", 0.5297, 0.8748, 0.1352], ["In", 0.0334, 0.9529, 0.972], ["Hf", 0.1387, 0.2608, 0.9361], ["O", 0.1668, 0.0329, 0.5044], ["In", 0.1717, 0.4116, 0.2344], ["O", 0.9255, 0.6808, 0.3787], ["In", 0.8018, 0.1927, 0.9436], ["O", 0.5181, 0.4336, 0.0985], ["O", 0.7111, 0.9487, 0.7294], ["O", 0.7506, 0.8557, 0.0582], ["O", 0.1962, 0.692, 0.5617], ["In", 0.8282, 0.5956, 0.8043], ["O", 0.4166, 0.2501, 0.4496], ["O", 0.4475, 0.9816, 0.6636], ["In", 0.7481, 0.0881, 0.6299], ["O", 0.7921, 0.4165, 0.159], ["O", 0.6262, 0.1039, 0.5071], ["O", 0.0883, 0.4397, 0.9407], ["O", 0.6895, 0.0975, 0.2598], ["In", 0.8472, 0.4919, 0.5482], ["O", 0.2095, 0.1105, 0.2433], ["O", 0.2098, 0.6026, 0.7951], ["Hf", 0.2524, 0.6975, 0.1654], ["O", 0.1401, 0.3067, 0.3758], ["O", 0.4545, 0.6468, 0.5788], ["In", 0.4564, 0.208, 0.2767], ["O", 0.0287, 0.5116, 0.5439], ["O", 0.1091, 0.8142, 0.9142], ["O", 0.3286, 0.1711, 0.637], ["In", 0.4693, 0.2981, 0.9869], ["O", 0.8111, 0.951, 0.5147], ["In", 0.4958, 0.5673, 0.7309], ["In", 0.6014, 0.6552, 0.4651], ["O", 0.8495, 0.3793, 0.3967], ["O", 0.848, 0.4173, 0.711]]}, "structure_after_r2scan": {"lattice_angstrom": [[11.814, 0.082, -0.035], [0.082, 11.581, -0.058], [-0.035, -0.058, 11.802]], "sites_fractional": [["O", 0.2528, 0.5743, 0.3078], ["Hf", 0.4369, 0.8613, 0.2895], ["O", 0.3191, 0.7283, 0.0025], ["O", 0.9639, 0.2534, 0.8924], ["In", 0.6762, 0.365, 0.7657], ["O", 0.2907, 0.3042, 0.9989], ["In", 0.0229, 0.6903, 0.5204], ["In", 0.2836, 0.0558, 0.0913], ["In", 0.2413, 0.2646, 0.5108], ["O", 0.2105, 0.3586, 0.792], ["O", 0.7927, 0.8799, 0.2755], ["In", 0.5281, 0.0129, 0.0143], ["O", 0.5891, 0.821, 0.3599], ["In", 0.6788, 0.4835, 0.0309], ["O", 0.0093, 0.8569, 0.601], ["O", 0.4471, 0.1484, 0.1068], ["In", 0.549, 0.3781, 0.4761], ["In", 0.8539, 0.5396, 0.2855], ["O", 0.4195, 0.6925, 0.2304], ["In", 0.9866, 0.277, 0.4515], ["O", 0.5797, 0.878, 0.8942], ["O", 0.8598, 0.1846, 0.1211], ["O", 0.8276, 0.7693, 0.825], ["O", 0.3619, 0.9838, 0.9461], ["O", 0.655, 0.7607, 0.6027], ["In", 0.9478, 0.2583, 0.7204], ["O", 0.423, 0.4536, 0.8549], ["O", 0.3471, 0.3553, 0.247], ["In", 0.4946, 0.7487, 0.9874], ["O", 0.9712, 0.9561, 0.1455], ["O", 0.8373, 0.5083, 0.954], ["In", 0.795, 0.013, 0.1447], ["O", 0.7655, 0.206, 0.7623], ["O", 0.6564, 0.3201, 0.9409], ["O", 0.0506, 0.8781, 0.3662], ["O", 0.6893, 0.0663, 0.9926], ["O", 0.2926, 0.4339, 0.5789], ["In", 0.8212, 0.8209, 0.6432], ["In", 0.3186, 0.5875, 0.4763], ["O", 0.0811, 0.3015, 0.1143], ["O", 0.3212, 0.8534, 0.4222], ["In", 0.034, 0.145, 0.1877], ["In", 0.962, 0.4438, 0.0619], ["In", 0.2593, 0.4869, 0.9315], ["O", 0.616, 0.6514, 0.0672], ["Hf", 0.2507, 0.7598, 0.8453], ["Hf", 0.7571, 0.9055, 0.8995], ["In", 0.2095, 0.8717, 0.5727], ["O", 0.4501, 0.0343, 0.3443], ["O", 0.8868, 0.0164, 0.9052], ["O", 0.4719, 0.5208, 0.3907], ["O", 0.2838, 0.5335, 0.1039], ["Hf", 0.6901, 0.7517, 0.1947], ["O", 0.5959, 0.3154, 0.3161], ["O", 0.0933, 0.7399, 0.1634], ["In", 0.1429, 0.4735, 0.6725], ["Hf", 0.9567, 0.7951, 0.2428], ["O", 0.4439, 0.1854, 0.8429], ["O", 0.9551, 0.1315, 0.3478], ["O", 0.875, 0.6484, 0.6361], ["O", 0.652, 0.5427, 0.8089], ["Hf", 0.424, 0.5032, 0.2231], ["Hf", 0.329, 0.0581, 0.7869], ["O", 0.188, 0.1315, 0.8253], ["In", 0.7586, 0.2696, 0.2599], ["In", 0.4509, 0.0849, 0.5229], ["O", 0.2888, 0.8871, 0.1881], ["O", 0.0156, 0.5, 0.2199], ["O", 0.672, 0.4981, 0.5314], ["O", 0.8456, 0.6817, 0.1669], ["In", 0.3752, 0.3195, 0.7332], ["O", 0.6892, 0.6202, 0.3119], ["In", 0.9806, 0.0025, 0.485], ["O", 0.1213, 0.0963, 0.0279], ["In", 0.2004, 0.965, 0.3357], ["In", 0.5462, 0.8437, 0.7137], ["O", 0.5314, 0.3693, 0.6583], ["O", 0.0799, 0.297, 0.608], ["O", 0.44, 0.7243, 0.8103], ["O", 0.9068, 0.1541, 0.5788], ["O", 0.2596, 0.8949, 0.7386], ["In", 0.6846, 0.977, 0.3893], ["O", 0.53, 0.8748, 0.1353], ["In", 0.0328, 0.9512, 0.9754], ["Hf", 0.138, 0.2619, 0.9366], ["O", 0.1651, 0.0356, 0.5015], ["In", 0.1721, 0.4126, 0.2359], ["O", 0.925, 0.6822, 0.3789], ["In", 0.8034, 0.194, 0.9447], ["O", 0.5193, 0.4319, 0.099], ["O", 0.7111, 0.9495, 0.7315], ["O", 0.7526, 0.8546, 0.0587], ["O", 0.1949, 0.6919, 0.5576], ["In", 0.8263, 0.5922, 0.8036], ["O", 0.415, 0.2494, 0.4504], ["O", 0.4486, 0.9801, 0.6629], ["In", 0.7469, 0.0884, 0.6302], ["O", 0.7916, 0.4171, 0.16], ["O", 0.6244, 0.1057, 0.5085], ["O", 0.0888, 0.4447, 0.9437], ["O", 0.6911, 0.1003, 0.2618], ["In", 0.8446, 0.4916, 0.5491], ["O", 0.209, 0.1113, 0.242], ["O", 0.2116, 0.6036, 0.7919], ["Hf", 0.2518, 0.6991, 0.1637], ["O", 0.1402, 0.3091, 0.3773], ["O", 0.4539, 0.6475, 0.5799], ["In", 0.4567, 0.2083, 0.2771], ["O", 0.0263, 0.509, 0.5437], ["O", 0.1126, 0.8149, 0.9124], ["O", 0.3277, 0.1687, 0.6376], ["In", 0.4678, 0.299, 0.986], ["O", 0.8101, 0.9504, 0.5145], ["In", 0.4934, 0.5656, 0.7307], ["In", 0.6003, 0.6548, 0.4655], ["O", 0.8497, 0.379, 0.3967], ["O", 0.8462, 0.4168, 0.7105]]}, "run_times": ["r²SCAN and HSE06 on the channel's crystal in our DFT code (4 atoms): 11 s on 16 vCPUs (Intel Xeon).", "melt, quench and vibrations of the glass with PET-MAD, 6 runs (117 atoms): 931 to 2,139 s each on 4 vCPUs (AMD EPYC, Intel Xeon).", "r²SCAN relaxation of the glass in our DFT code, 6 runs (117 atoms): 132 to 347 s each on 16 vCPUs (AMD EPYC, Intel Xeon).", "levels of the glass in our DFT code, once with HSE06 and twice with dielectric-dependent PBE0, 6 runs (117 atoms): 385 to 1,039 s each on 16 vCPUs (AMD EPYC, Intel Xeon).", "melt and quench of the insulator on the channel with PET-MAD, 10 runs (294 atoms): 788 to 3,379 s each on 16 vCPUs (AMD EPYC, Intel Xeon).", "r²SCAN relaxation of the stack in our DFT code, 10 runs (384 atoms): 342 to 1,810 s each on 16 vCPUs (AMD EPYC, Intel Xeon)."]}